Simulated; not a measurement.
{"fragment": "Al(N(CH3)2)(dmap)", "formula": "AlC7H18N2O", "abbreviations": {"dmap": "1-dimethylamino-2-propoxide, C5H12NO"}, "face": "η₂-CuAl(001)", "about": "Part of a network of reactions for the thermal atomic layer deposition of CuAl on itself. The slab was cut from the crystal at rev-vdW-DF2's lattice (a = 12.064, b = 4.085, c = 6.914 Å), and is 11.3 Å thick, with its lowest 70% of atoms held and Al and Cu outermost. That cell is monoclinic, with β = 124.9°. In rev-vdW-DF2 it had the lowest surface energy of 43 endings of 6 low-index faces that aren't polar, each in its smallest cell, at chemical potentials midway between those of the film's equilibria with its two neighbouring solids. In rev-vdW-DF2's tests of this slab with Cl, CO and an adatom, a finer k-mesh than the energies' moved an energy of adsorption by up to 0.02 eV (1.6%), a wider cell (where the site was the same) by 0.01 eV (1.1%), and more held layers by 0.05 eV (3.6%), where the percentages are of those energies' mean size. The film is taken to be this form of the crystal, though it may grow in another, or be amorphous.", "method": "Plane-wave PAW DFT. rev-vdW-DF2 made the structures and vibrations, from starts that learned potentials proposed, and r²SCAN+rVV10, optB88-vdW and RPBE are single points on those structures. optB88-vdW is close kin to rev-vdW-DF2, so their agreement shows little, and RPBE has no dispersion, so it binds large fragments too weakly. A star marks what is adsorbed. Each fragment is alone in its cell on a clean face, where a film that grows is crowded and rough. Energies are electronic, with no zero-point energy unless they say so. The slab is Al72Cu66, with its lowest 96 atoms held, in a cell of 1.48 nm² by 30 Å, with a dipole correction. Its k-mesh is 2×2 shifted for structures and 3×3 shifted for energies, which are extrapolated from a Gaussian smearing of 0.2 eV. Each energy had a search for lower electronic states. rev-vdW-DF2's also tested for a magnet, and the other methods have spin only where it found one. Free molecules and solids were relaxed in rev-vdW-DF2 too, in cells and meshes of their own, and each method has one cutoff for them and the slab. Atoms count as bonded within 1.22 times the sum of their covalent radii plus 0.1 Å, and hollows of different stacking aren't told apart. Wavenumbers are with the slab held still, so by the reduced mass the stretch of a bond to one of its atoms is too low, by up to about half where that atom is much the lighter.", "search": "The learned potential PET-MAD relaxed 112 starts, which were made by docking it at random sites. It then tried 96 changes to the lowest. Another learned potential relaxed 144 more starts. DFT relaxed 4 of the proposed structures.", "known_errors": ["Against 9 binding energies of H, O and small molecules on Ru, Rh and Ir, derived from measurements, the mean absolute error was 0.33 eV (29% of the mean size) in rev-vdW-DF2, 0.49 (43%) in r²SCAN+rVV10, 0.33 (29%) in optB88-vdW and 0.29 (25%) in RPBE. In rev-vdW-DF2, all of them were too strong. RPBE's error is mostly that of NH₃ and two alkanes, which it binds too weakly or not at all. In rev-vdW-DF2, 7 differences between them of over 0.2 eV (0.61 on average) were 25% off, and 100% had the right sign. So rev-vdW-DF2 missed our pass mark (0.2 eV and 25%, with differences under 50% off and 85% right in sign). Trends between faces are barely tested. No measured case had a halogen, a precursor or a large ligand, or was on Mo or a compound.", "In all 26 whole reactions that were checked against tabulated enthalpies (of metal halides, carbonyls and RuO₄), all four methods put the way from the gaseous precursor to the film too far uphill, by a mean 1.6 to 1.9 eV a molecule (47% to 57% of the mean size). Their spread doesn't show this error, and how it's shared among the steps is unknown.", "A random 75 early fragments were searched again, about three times as hard and from another seed. In rev-vdW-DF2 that found a state over 0.1 eV lower (3% of a mean formation energy) in 6 of them, by at most 0.8 eV. The larger ones among them had had about 50 to 65 starts on PET-MAD, where later ones have 112."], "formation_energy_eV": {"reaction": "Al(solid) + 7 CH4(g) + H2O(g) + 2 NH3(g) → Al(N(CH3)2)(dmap)* + 9 H2(g)", "rev-vdW-DF2": 2.38, "r²SCAN+rVV10": 2.97, "optB88-vdW": 1.92, "RPBE": 5.98, "range": "4.06 eV, 123% of their mean size (1.05 eV without RPBE)", "signs": "agree"}, "in_rev-vdW-DF2": {"bonded": "Al to 3 Al; O to 1 Al; N to 1 Al", "bonds_to_the_slab_Å": {"Al1–Al(s)": [2.48, 3.01, 3.05], "O8–Al(s)": [1.93], "N25–Al(s)": [2.09]}, "own_bonds_Å": {"C2–C6": 1.52, "Al1–O8": 1.86, "C6–O8": 1.45, "C6–C9": 1.52, "Al1–N12": 2.15, "C9–N12": 1.48, "N12–C13": 1.48, "N12–C17": 1.49, "Al1–N25": 1.96, "C21–N25": 1.48, "N25–C26": 1.48}, "bader_charge_e": -0.75, "bader_charges_e": {"Al1": 1.19, "C2": 0.01, "C6": 0.47, "O8": -1.43, "C9": 0.29, "N12": -1.1, "C13": 0.31, "C17": 0.27, "C21": 0.28, "N25": -1.49, "C26": 0.28}, "work_function_eV": {"clean": 4.1, "with_it": 2.48}, "largest_move_of_a_slab_atom_Å": 0.36, "poses_and_their_eV_above_it_on_the_structures_mesh": [["Al to 3 Al; O to 1 Al; N to 1 Al", 0.0], ["Al to 3 Al and 2 Cu; O to 1 Al; N to 1 Al", 0.09], ["Al to 3 Al and 2 Cu; O to 1 Al; N to 1 Al", 0.11], ["Al to 2 Al and 1 Cu; O to 1 Al; N to 1 Al", 0.29]], "structure_Å": "Al1 0.00 0.00 1.85; C2 -3.08 2.26 3.39; H3 -3.57 1.30 3.62; H4 -3.62 2.72 2.55; H5 -3.17 2.92 4.27; C6 -1.62 2.04 3.04; H7 -1.17 3.01 2.75; O8 -1.48 1.13 1.92; C9 -0.87 1.41 4.20; H10 -0.74 2.13 5.03; H11 -1.45 0.55 4.58; N12 0.45 0.90 3.75; C13 1.05 0.02 4.77; H14 0.35 -0.79 5.03; H15 1.97 -0.42 4.38; H16 1.28 0.59 5.68; C17 1.39 2.02 3.48; H18 2.35 1.61 3.15; H19 1.52 2.62 4.40; H20 1.01 2.66 2.67; C21 -1.65 -2.14 2.96; H22 -2.49 -1.55 2.56; H23 -1.50 -1.89 4.03; H24 -1.93 -3.21 2.90; N25 -0.42 -1.88 2.18; C26 0.69 -2.69 2.74; H27 0.74 -2.60 3.83; H28 0.54 -3.76 2.49; H29 1.65 -2.37 2.30; Al(s) -0.73 -2.40 0.17; Al(s) -2.06 1.42 0.10; Al(s) 1.67 0.50 0.09"}, "run_times": ["a search for a fragment's poses with the learned potential PET-MAD (167 atoms): 1,313 s on 16 vCPUs (Intel Xeon).", "relaxations with a learned potential, and not DFT (167 atoms): 31 s on one shared H100.", "rev-vdW-DF2 relaxation of a slab, 5 runs (138 to 167 atoms): 83 to 1,553 s each on 16 vCPUs (AMD EPYC, Intel Xeon).", "rev-vdW-DF2 single point on a slab, with a search for lower electronic states, 4 runs (138 to 167 atoms): 58 to 1,406 s each on 16 vCPUs (AMD EPYC, Intel Xeon).", "r²SCAN+rVV10 single point on a slab, with a search for lower electronic states, 2 runs (138 to 167 atoms): 311 to 429 s each on 16 vCPUs (AMD EPYC, Intel Xeon).", "optB88-vdW single point on a slab, with a search for lower electronic states, 2 runs (138 to 167 atoms): 138 to 238 s each on 16 vCPUs (AMD EPYC, Intel Xeon).", "RPBE single point on a slab, with a search for lower electronic states, 2 runs (138 to 167 atoms): 166 to 169 s each on 16 vCPUs (AMD EPYC, Intel Xeon).", "rev-vdW-DF2 force constants of an adsorbate by finite differences in the DFT code, 5 runs (167 atoms): 1,337 to 3,509 s each on 16 vCPUs (AMD EPYC, Intel Xeon)."]}